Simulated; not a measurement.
{"formula": "MoSe2", "space_group": "R3m", "property": "point defect", "of": {"defect": "F on Se's site", "site": ["Se", "3a", 0, 0, 0.2489]}, "method": {"name": "DD-RSH-CAM supercell at one k-point, with the atoms held where r²SCAN+rVV10 left them after a search in PBEsol, and corrected for its size", "program": "VASP 6.6.1, with our DFT code for the band gap and the permittivities, and pydefect 0.10.1 for the correction", "known_error": "Seventeen donors' levels were 0.19 eV from measured ones on average, but the six deeper than 0.1 eV were 0.4 off and the worst 1.7."}, "notes": ["VASP then ran DD-RSH-CAM on four of the defect's structures and on the perfect cell, with the atoms held. Those are the states that were stable in r²SCAN or might become so, and the hybrid hasn't tested any other charge. The valence-band top is the perfect cell's highest level, moved by r²SCAN's step from its k-point to the true top, and the gap of 1.4 eV is DD-RSH-CAM's by our DFT code. DD-RSH-CAM's share of exact exchange falls from 100% at short range to 8% at long range, which is the inverse of the crystal's electronic permittivity, and is half way between at 0.4 Å. Where a band edge is made of d levels whose shell isn't full, DD-RSH-CAM's gap can be far too wide: by 1 to 3 eV in the monoxides from MnO to NiO (Liu et al., 2020, J. Phys.: Condens. Matter 32, 015502). In our tests it is 0.7 eV too wide in TiO₂, whose shell is empty, and in LiCoO₂, whose cobalt has no moment, it is 6.5 eV where HSE06 gives 4.2.", "Only the nearest neighbours are listed, so longer bonds may be left out."], "caution": "Some of these results are doubtful; see the notes after them.", "values": {"host_band_gap_eV": 1.38, "stable_charges": [1, 0], "transition_levels": [{"charges": "+1/0", "above_valence_band_eV": 0.66, "below_conduction_band_eV": 0.71}]}, "structure": {"cell": {"a": 3.308, "c": 19.602}, "sites": [["Mo", "3a", 0, 0, 0], ["Se", "3a", 0, 0, 0.2489], ["Se", "3a", 0, 0, 0.4178]], "relaxed_in": "r²SCAN+rVV10", "starting_structure": "a calculated one from the Open Quantum Materials Database"}, "ground_state": {"method": "r²SCAN+rVV10", "program": "our DFT code", "energy_above_hull_meV_per_atom": 0, "magnetic_order": "none"}, "notes_on_the_results": {"notes": ["Charges from +1 to −1 were calculated, in a supercell of 48 atoms whose images lie 10.1 Å apart. There, at one mean-value k-point, away from Γ, VASP relaxed ten defect structures with PBEsol, and then, with r²SCAN+rVV10, the best at each charge that the defect held. A relaxation stops, often at its first step in the second functional, once it is predicted to gain under 4 meV more in the first or 8 meV in the second, and that gain is counted. One that runs out of steps may have up to 50 meV left. The size correction (after Kumagai and Oba) uses a static permittivity of 6.9 to 16.4 by axis. Of two sites it is on the one that is lowest at a charge of +1, by 0.00 eV in PBEsol. Its other charges were started only there, and on another site its levels may differ.", "As the Fermi level rises through the gap, the defect's charge goes from +1 to 0. (+1/0) lies 0.66 eV above the valence-band top and 0.71 eV below the conduction-band bottom. No negative state was found to be stable in the gap (though the crossing (0/−1) lies only 0.06 eV inside the conduction band).", "Counting from the valence-band top, the study from r²SCAN+rVV10's energies, in HSE06's gap of 1.4 eV, has (+1/0) at 0.77 eV; (0/−1) at 1.28 eV. That puts (+1/0) 0.64 eV and (0/−1) 0.13 eV below HSE06's conduction-band bottom.", "At a charge of +1, it has 3 Mo at 2.22 Å, where Se had 3 Mo at 2.53 Å, and lies 0.5 Å off the site. At a charge of 0, with one unpaired electron and 64% of the atoms' spin on one Mo, it has 3 Mo at 2.16 to 2.70 Å, where Se had 3 Mo at 2.53 Å, and lies 0.5 Å off the site.", "The remaining notes are on the crystal's structure and ground state.", "At its size, the gap in r²SCAN+rVV10 is typically 20 to 40% too narrow, by our tests, and can be under half the real one."]}, "run_times": {"this_property": ["Our DFT code, r²SCAN DFPT permittivity and Born charges with their ground state (3 atoms, 256 k-points, 256-point k-mesh for the density and further k-points of its own for the field's response): 12 s on 4 vCPUs (AMD EPYC).", "Our DFT code, RPA@r²SCAN dielectric matrix at one q-point with its ground state (3 atoms, 16 k-points, 556 empty bands, 150 eV screening cutoff): 4 s on 4 vCPUs (AMD EPYC).", "Our DFT code, DD-RSH-CAM single point (3 atoms, 256 k-points): 17 s on 16 vCPUs (AMD EPYC).", "Our DFT code, DD-RSH-CAM's screened stand-in single point with band energies (3 atoms, 256 k-points, bands at 4 k-points): 64 s on 16 vCPUs (Intel Xeon).", "Our DFT code, r²SCAN single point, 2 runs (3 atoms): 2 s (196 k-points) and 3 s (722 k-points) on 4 vCPUs (AMD EPYC).", "Our DFT code, r²SCAN single point with band energies, 4 runs (3 atoms): from 3 s (196 k-points, bands at 19 k-points) to 4 s (432 k-points, bands at 4 k-points) on 4 vCPUs (AMD EPYC), summing to 14 s.", "Our DFT code, HSE06 single point with band energies (3 atoms, 256 k-points, bands at 4 k-points): 20 s on 16 vCPUs (AMD EPYC).", "Our DFT code, r²SCAN DFPT Γ-point phonons, permittivity and Born charges with their ground state (3 atoms, 256 k-points, 256-point k-mesh for the density and further k-points of its own for the field's response): 13 s on 4 vCPUs (AMD EPYC).", "pydefect, finite-size charge corrections, 14 runs: 2 to 5 s each on 4 vCPUs (AMD EPYC), summing to 43 s.", "Its runs, timed or not, include those on the perfect crystal, and the semilocal search for the defect's structures."]}}